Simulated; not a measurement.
{"formula": "MnN4H8Cl2", "space_group": "C2/m", "property": "magnetocrystalline anisotropy and orbital moments", "method": {"name": "r²SCAN with spin–orbit coupling, in the projected form, by second variation", "program": "dft", "known_error": "On insulators with first-row d³ or high-spin d⁵ ions in our tests, it missed the measured anisotropy by up to 0.35 meV per magnetic atom. On eight of those in the DFT code, second variation missed by up to 0.13 meV, which was half of that crystal's measured value, and gave the wrong sign for one with a tiny anisotropy. r²SCAN has no unique form for spins that can tilt. On 60 random magnets with small cells, in the DFT code but with older PAW data and coarser k-meshes, the spin–orbit part in its multicollinear form, which we trust less, differed from the projected form's by a median of 21%, and had the other sign for 6. In the projected form, second variation came within 10% of self-consistent runs for 56 of the 58 of those that had both."}, "notes": ["The anisotropy is for 0 K, and includes the dipolar energy. We haven't tested the orbital moments against measurements.", "The remaining notes are on the crystal's structure and ground state.", "Without a U, the gap in r²SCAN+rVV10 of a compound with moments on an open d shell can be several times too narrow.", "r²SCAN+rVV10 can choose the wrong magnetic order, or give one to a crystal that really has none."], "caution": "Some of these results are doubtful; see the notes after them.", "structure": {"cell": {"a": 8.927, "b": 7.96, "c": 4.25, "beta": 107.17}, "sites": [["Mn", "2a", 0, 0, 0], ["N", "8j", 0.0518, 0.1982, 0.3979], ["H", "8j", 0.0531, 0.3151, 0.2993], ["H", "8j", 0.1607, 0.1749, 0.5547], ["Cl", "4i", 0.2896, 0, 0.0265]], "relaxed_in": "r²SCAN+rVV10", "starting_structure": "a measured one from the Crystallography Open Database"}, "values": {"anisotropy_constant_MJ_per_m3": 0.038, "anisotropy_energy_meV_per_magnetic_atom": 0.034, "easy_axis": "[−0.01 1 −0.28]", "hard_axis": "[1 −0.05 −0.14]", "direction_is_clear_of_the_known_error": false, "orbital_moments_μB": {"spins along [−0.01 1 −0.28]": {"Mn": 0.003}, "spins along [0.17 0.07 1]": {"Mn": 0.003}}}, "ground_state": {"method": "r²SCAN+rVV10", "program": "dft", "energy_above_hull_meV_per_atom": 145, "magnetic_order": "antiferromagnetic"}, "notes_on_the_results": {"notes": ["In the calculated order, spins are opposed in all of the Mn–Mn pairs at 4.25 Å and in half at 5.98 Å. The real crystal's pattern can be another.", "Spin–orbit coupling is added to the collinear state by second variation. In r²SCAN the spin moments within atomic spheres are Mn ±4.27, Cl ±0.04 μB. Without spin–orbit coupling, and on a rough k-mesh, the gap is about 3.0 eV.", "The easiest direction comes out as [−0.01 1 −0.28]. Spins along [0.17 0.07 1] cost 0.0340 meV per magnetic atom more, and along [1 −0.05 −0.14], the hardest, 0.1422. The barrier between the first two is K = 0.0377 MJ/m³. K is less than semilocal functionals usually miss by in an insulator, so which direction is easier isn't settled. The order has less symmetry than the crystal, and this is for the domain whose spins are reversed by the shortest step along [1 −1 0] and kept by that along [110].", "In meV per magnetic atom, the energy along [0.17 0.07 1] less that along [−0.01 1 −0.28] is made of −0.0033 from spin–orbit coupling in second variation and +0.0373 from the dipolar fields between the atoms (without a sample's shape). Half the change in each element's spin–orbit energy is Mn −0.0028, N −0.0002, H +0.0000, Cl −0.0004. That splits what two elements cause together equally between them, and would add up to the first part if second order were exact.", "Orbital moments are means over a site's atoms, projected on orthogonalised (Löwdin) atomic orbitals, in second variation, and positive where parallel to the atom's spin.", "The dipolar part is summed over the spin density of the run without spin–orbit coupling. It leaves out each atom's field on itself, taking an atom to be all the points that lie nearest to it. With touching spheres as the atoms, it would be +0.0384 meV per magnetic atom, in place of +0.0373.", "In its projected form, r²SCAN sees the spin density only along the direction that is being tested, so a tilt of the spins away from that direction has no exchange field.", "The finest k-mesh has 288 points, with a smearing of 0.05 eV. The directions are compared by their free energies at that smearing. The PAW data and the cutoff, of 561 eV, are the defaults of the DFT code."]}, "run_times": {"this_property": ["r²SCAN single point (30 atoms, 36 k-points, spin-polarised): 46 s on 4 vCPUs (Intel Xeon).", "NumPy and SciPy, dipolar sum over the spin density: 54 s on 4 vCPUs (Intel Xeon).", "r²SCAN single point with force-theorem magnetic anisotropy, continued from the converged state (30 atoms, 36 k-points, 288-point k-mesh for the non-self-consistent bands, spin-polarised): 6.3 min on 4 vCPUs (Intel Xeon).", "Together these used 32 vCPU-minutes."]}}